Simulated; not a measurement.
{"formula": "Cu2HgGeS4", "space_group": "I-42m", "property": "core-level binding energy in X-ray photoemission", "of": {"line": "Cu 2p3/2"}, "method": {"name": "HSE06 without the valence electrons' spin–orbit coupling, with a core electron taken out of one atom in a supercell of 64 atoms, and the valence electrons relaxed (ΔSCF)", "program": "dft", "known_error": "In our tests without moments, this calculation in HSE06 put 15 measured lines of elements past Ti too low by 0.4 to 2.8 eV, so only differences between one element's crystals should be set against measurements."}, "notes": ["The hole leaves the supercell charged. The DFT code adds 0.18 eV for its periodic images, with the electrons' permittivity of 10.4 to 10.8 that it gives in r²SCAN.", "Counted from the valence band's top, an energy tells as much of that top as of the atom's charge, and a spectrum that is counted from the Fermi level would lie higher.", "The energies are the calculation's own, with no measured line to set their scale. In the supercell, the DFT code's search for a lower state of the electrons was off. Satellites, vibrations and surfaces are left out.", "The remaining notes are on the crystal's structure and ground state.", "The ground state's two gaps alone don't show whether spin–orbit coupling has inverted the bands.", "r²SCAN puts Cu's and Ag's filled d levels too high, so such a compound's gap is typically 0.6 to 1.1 eV too narrow, and can close."], "structure": {"cell": {"a": 5.507, "c": 10.492}, "sites": [["Cu", "4d", 0, 0.5, 0.25], ["Hg", "2a", 0, 0, 0], ["Ge", "2b", 0, 0, 0.5], ["S", "8i", 0.2251, 0.2251, 0.365]], "relaxed_in": "r²SCAN", "starting_structure": "a measured one from the Crystallography Open Database"}, "values": {"binding_energy_from_the_valence_band_top_eV": 929.48, "counted_from": "the valence band's top"}, "ground_state": {"method": "r²SCAN", "program": "dft", "energy_above_hull_meV_per_atom": 0, "magnetic_order": "none"}, "notes_on_the_results": {"notes": ["The same calculation in plain r²SCAN gives 935.42 eV. Part of that difference is the core's own, and alike in all of the element's crystals."]}, "run_times": {"this_property": ["HSE06 single point (8 atoms, 72 k-points): 18 s on 16 vCPUs (AMD EPYC).", "r²SCAN DFPT permittivity and Born charges with their ground state (8 atoms, 200 k-points, 10×10×10 k-mesh for the density and further k-points of its own for the field's response): 38 s on 16 vCPUs (AMD EPYC).", "pydefect, image-charge correction: 2 s on 4 vCPUs (Intel Xeon).", "HSE06 ΔSCF core-level binding energy from a ground state and a spin-polarised core-hole run (64 atoms, 9 k-points): 33 min on 32 vCPUs (AMD EPYC).", "r²SCAN single point (8 atoms, 72 k-points): 6 s on 4 vCPUs (AMD EPYC).", "r²SCAN ΔSCF core-level binding energy from a ground state and a spin-polarised core-hole run (64 atoms, 9 k-points): 84 s on 16 vCPUs (AMD EPYC).", "Together these used 18 vCPU-hours."]}}